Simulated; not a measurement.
{"formula": "Na4ZnCr3O8", "space_group": "R-3m", "property": "optical response and colour of a metal", "method": {"name": "r²SCAN+U (U = 1 eV on Cr)", "program": "dft", "known_error": "In our tests on 21 metals, its reflectance near 633 nm missed the measured one by 4 percentage points in the median, but by 19 to 28 in copper, TiN and AuAl₂, and in an earlier test by 38 in VN."}, "notes": ["The spectrum is that of independent particles, without local fields or spin–orbit coupling. The free electrons' damping isn't calculated, but taken as 0.1 eV. The transitions between bands are smeared by 0.1 eV, and their lifetimes, which would smooth peaks and dips, are left out.", "A reflectance is a flat surface's at normal incidence, and the colour is that of its mirror reflection in daylight. They and ε are means over polarisations. The film is free-standing and has that mean ε, and the sunlight is AM1.5G. The sphere is far smaller than the wavelength, and a value for a range is a mean over photon energy.", "These are the figures of the magnetic order that is given, and can change much with that order. The plasma energy and colour can be far off if the moments are false.", "The lowest plasmon is taken as the first energy at which ε₁ rises through zero with an ε₂ under 2, or under 5 if that zero is sharp. The strongest peak of energy loss can lie far higher. Over 8 eV ε₁ often grazes zero, so the plasmon can be many eV wide, and another zero could have counted. Its energy hasn't been tested against measurement.", "The remaining notes are on the crystal's structure and ground state.", "r²SCAN+U can choose the wrong magnetic order, or give one to a crystal that really has none."], "caution": "The crystal's structure or ground state is in some doubt; see the notes after the results.", "structure": {"cell": {"a": 5.99, "c": 15.813}, "sites": [["Na", "3a", 0, 0, 0], ["Na", "9e", 0.5, 0, 0], ["Zn", "3b", 0, 0, 0.5], ["Cr", "9d", 0.5, 0, 0.5], ["O", "6c", 0, 0, 0.2334], ["O", "18h", 0.1584, 0.8416, 0.1007]], "relaxed_in": "r²SCAN+U (U = 1 eV on Cr)", "starting_structure": "a calculated one from the Alexandria database"}, "values": {"unscreened_plasma_energy_of_free_electrons_eV": 0.96, "least_unscreened_plasma_energy_over_polarisations_eV": 0.6, "polarisation_of_plasmon_and_onset": "across c", "lowest_plasmon_eV": 9.22, "interband_onset_eV": null, "reflectance_percent": {"450 nm": 13, "550 nm": 10, "633 nm": 9, "650 nm": 8}, "permittivity_at_633_nm": {"ε1": 3.3, "ε2": 0.4}, "interband_ε2": {"0.5 eV": 1.7, "0.75 eV": 1.4, "1 eV": 0.85, "1.25 eV": 0.33, "1.5 eV": 0.52, "2 eV": 0.32, "3 eV": 0.29, "5 eV": 3.1}, "colour_CIELAB": {"L*": 39, "a*": -1, "b*": -6, "C*": 6}, "sunlight_absorbed_by_an_opaque_piece_percent": 88, "daylight_through_a_10_nm_film_percent": 95, "width_of_hyperbolic_range_eV": 0.01, "absorption_of_a_small_sphere_in_water_um2_per_um3": {"400 to 700 nm": 1.4, "700 to 1350 nm": 2.4}, "mean_interband_ε2_from_800_to_2500_nm": 0.85}, "ground_state": {"method": "r²SCAN+U", "program": "dft", "energy_above_hull_meV_per_atom": 37, "magnetic_order": "ferromagnetic"}, "notes_on_the_results": {"notes": ["The free electrons' plasma energy is 0.96 eV (1.1 across c and 0.6 along c). The plasmon is given for light polarised across c, where the crystal conducts best. That polarisation's ε₁ first rises through zero at 0.79 eV, but with an ε₂ of 2.1 that is too damped to count as a plasmon. With such a loss a zero counts only if its width is under a fifth of its energy, and this one's width is 0.63 eV. The lowest zero that is sharp, or has little loss, is the plasmon at 9.22 eV. By axis, the lowest plasmons are: none under 8 eV (a zero at 0.79 eV is too damped) across c and 0.50 eV along c.", "Up to 8 eV, the mean ε₂ of the transitions between bands has local peaks of 1.1 at 1.7 eV, 2.4 at 4.4 eV and 6.5 at 6.4 eV. For light polarised across c, the ε₂ of the transitions between bands is already over 1 at 0.3 eV, the lowest energy that is looked at, so no onset is given. But it falls under 1 higher up. Counting only energies below 5 eV, it stays there longest from 1.83 eV, and that stretch ends at 3.85 eV. A clear window, in which it stays under 1 just above the plasmon, is looked for only where the plasmon lies under 5 eV.", "Between 0.5 and 5 eV, a small sphere of it in water absorbs with its most prominent peak at 0.57 eV, where its cross-section for each volume is 17 μm² per μm³ and ε is −3.5 + 2.5i for the polarisation that absorbs most. The sphere's plasmon needs ε₁ near −3.5 and a small ε₂.", "From 0.51 eV to 0.78 eV, ε₁ is negative for one polarisation and positive for another, and that is the widest of several such stretches. But to count as hyperbolic it has to be larger in size than ε₂ in both, and no such range is 0.05 eV wide. Within that stretch it comes nearest at 0.59 eV, where ε is −2.9 + 2.5i across c and 0.92 + 0.86i along c.", "The remaining notes are on the crystal's structure and ground state.", "The crystal's relaxation began in space group C2/m with 16 atoms in the primitive cell, and ended within 0.03 Å of the higher symmetry of space group R-3m.", "The ground state's Fermi level lies about 0.2 eV below a gap of about 2.6 eV, with 1 hole between them for every 16 atoms.", "The crystal comes out as a metal with its U, which suits insulators: a U favours moments, and an order of charges or orbitals that would open a gap can be missed."]}, "run_times": {"this_property": ["r²SCAN+U single point with independent-particle optics (16 atoms, 1,568 k-points, 784-point k-mesh for the optics, 145 bands, k·p interpolation between the k-points, spin-polarised): 3.8 min on 16 vCPUs (Intel Xeon)."]}}